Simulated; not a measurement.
{"material": "amorphous Ta₀.₇La₀.₃O₂.₂ on monolayer WSe₂", "family": "amorphous insulators on monolayer channels", "design": {"channel": "WSe2", "host": "Ta", "guest": "La", "share": 0.3, "nitrogen": 0}, "what": "one periodic stack of amorphous Ta₀.₇La₀.₃O₂.₂ and monolayer WSe₂, with two interfaces", "formula": "La11Ta25W12H8O83Se24", "method": "A stack is periodic, with one perfect trigonal prismatic sheet of 12 formula units between the two faces of a film of the insulator. The film was melted and quenched alone by the learned potential PET-MAD, with every mass set to 25 u, and four hydrogens on each face, which extra anions balance (two H₂O in an oxide). Restraints kept it within 21 Å, the anions apart, and each hydrogen on an anion near its face. That potential, with D3's dispersion, laid the sheet on the film and set the stack's height. Then r²SCAN+rVV10 relaxed its atoms for up to about eight steps at Γ, and r²SCAN at one other k-point lined up the sheet and the film's middle by the potentials at their atoms. The insulator's edges are medians over 6 cells of the glass alone, which PET-MAD quenched and r²SCAN relaxed. They are from PBE0 with 1/ε∞ of exact exchange, in one snapshot of PET-MAD's zero-point and 300 K vibrations. The sheet is cut from the 2H crystal, as r²SCAN+rVV10 relaxes that. Its edges are the free sheet's in HSE06, each moved as spin–orbit coupling moves r²SCAN's. The code is our DFT code, but for the crystal, the spin–orbit shifts and the glass's ε∞, which are VASP's.", "check_against_measurements": {"summary": "This method failed its check, against 20 barriers for holes by photoemission on MoS₂ and WS₂ of one or more layers. A change of insulator was 1.31 eV off (root mean square), where 0.5 was allowed and predicting no change gives 1.28. The values were 1.0 eV off, and the worst, one each of TiO₂ and ZnO, 2.5 eV. Three changes of channel on silica were 0.95 eV off, against 0.57. Six conduction edges by internal photoemission were from 0.4 eV too low to 1.4 eV too high. These figures are from before hydrogen was tethered to the anions in the melt. The channel's gap, which the barrier for electrons subtracts, is unchecked, as are the density, the permittivity and the bonds.", "properties": {}}, "caveats": ["The barriers rest on the dipoles of the film's faces, which the potential and the assumed amount of hydrogen set, and the standard errors leave that out. The potential feels no long-range field, and nothing keeps a film unpolarised. So a stack's barriers are for the film's middle, between faces whose own can differ by 2 eV. An insulator that is grown on a sheet may meet it quite differently, and its screening of the sheet's gap isn't included.", "A stack has a gap if r²SCAN gives it over 0.3 eV at its one k-point. The others are averaged in, and the mean is unsound if they are the majority.", "By our own rule, a cell is partly crystallised if its cations' strongest Bragg peak is over half a perfect crystal's. Glassy ones have 0.15 to 0.4 of it, and some lie between.", "The hybrid's gaps of these glasses can miss those of real films by about 2 eV either way. Silica's is 9.9 eV against a measured 8.9 (Afanas'ev and Stesmans, 2000).", "The quick quench leaves defects in some films, such as molecules of water, or silicon with under four anions."], "this_stack": {"electron_barrier_ev": 1.159, "hole_barrier_ev": 2.803, "r2scan_gap_at_one_k_point_ev": 2.279}, "mean_of_all_stacks": {"electron_barrier_ev": 1.087, "hole_barrier_ev": 2.877, "percent_with_a_gap": 100.0}, "partly_crystallised": false, "strongest_bragg_peak_of_the_cations": 0.226, "closest_pair_across_without_hydrogen": {"atoms": "Se–O", "angstrom": 3.02}, "hydrogens_on_no_anion": 0, "oxygens_with_two_or_more_hydrogens": 1, "quench_ps": 14.1, "structure_from_learned_potential": {"lattice_angstrom": [[11.424, 0.0, 0.0], [-5.712, 9.894, 0.0], [0.0, 0.0, 26.362]], "sites_fractional": [["W", 0.1775, 0.6706, 0.0674], ["Se", 0.8423, 0.3365, 0.0038], ["Se", 0.8435, 0.3377, 0.1296], ["W", 0.3426, 0.0038, 0.0672], ["Se", 0.0112, 0.6701, 0.0047], ["Se", 0.0085, 0.6706, 0.1292], ["W", 0.1759, 0.1703, 0.0666], ["Se", 0.843, 0.837, 0.0028], ["Se", 0.842, 0.8357, 0.1297], ["W", 0.3427, 0.5039, 0.0667], ["Se", 0.0087, 0.1696, 0.0037], ["Se", 0.0095, 0.1705, 0.1298], ["W", 0.5071, 0.8349, 0.068], ["Se", 0.1761, 0.5044, 0.0036], ["Se", 0.1762, 0.5029, 0.13], ["W", 0.5092, 0.3375, 0.0665], ["Se", 0.1767, 0.0037, 0.0036], ["Se", 0.1754, 0.0041, 0.13], ["W", 0.6754, 0.6703, 0.0662], ["Se", 0.3425, 0.3374, 0.0034], ["Se", 0.3425, 0.3372, 0.1297], ["W", 0.8436, 0.0029, 0.0672], ["Se", 0.5086, 0.6709, 0.0037], ["Se", 0.5093, 0.669, 0.1301], ["W", 0.6754, 0.1716, 0.0675], ["Se", 0.3429, 0.8369, 0.0043], ["Se", 0.3421, 0.8375, 0.1308], ["W", 0.842, 0.5032, 0.0666], ["Se", 0.5093, 0.17, 0.0039], ["Se", 0.5091, 0.1717, 0.1302], ["W", 0.0097, 0.8379, 0.0665], ["Se", 0.6766, 0.5039, 0.0032], ["Se", 0.6755, 0.5043, 0.129], ["W", 0.0098, 0.3371, 0.0666], ["Se", 0.6741, 0.0024, 0.0067], ["Se", 0.6762, 0.0038, 0.1302], ["La", 0.3044, 0.445, 0.7699], ["O", 0.111, 0.919, 0.5679], ["O", 0.2637, 0.9942, 0.4989], ["Ta", 0.5559, 0.4284, 0.6699], ["Ta", 0.9349, 0.1041, 0.7639], ["O", 0.1513, 0.369, 0.4322], ["O", 0.304, 0.9314, 0.4018], ["O", 0.8221, 0.4757, 0.3388], ["O", 0.0485, 0.8092, 0.4529], ["O", 0.149, 0.9062, 0.8417], ["O", 0.0173, 0.5313, 0.2366], ["Ta", 0.0378, 0.2262, 0.5847], ["O", 0.8491, 0.7672, 0.3707], ["O", 0.8501, 0.082, 0.5978], ["O", 0.5303, 0.6667, 0.7579], ["La", 0.6389, 0.0663, 0.4816], ["O", 0.2287, 0.7355, 0.8805], ["O", 0.3797, 0.3906, 0.4689], ["O", 0.0974, 0.8285, 0.6618], ["O", 0.5781, 0.1233, 0.4055], ["O", 0.9049, 0.8814, 0.6263], ["Ta", 0.0666, 0.9836, 0.6648], ["O", 0.623, 0.5433, 0.2968], ["O", 0.8436, 0.1577, 0.438], ["Ta", 0.6776, 0.4163, 0.2973], ["Ta", 0.3611, 0.7886, 0.3164], ["O", 0.0713, 0.9044, 0.3262], ["O", 0.8046, 0.1137, 0.7159], ["O", 0.7497, 0.4117, 0.2335], ["O", 0.4852, 0.8976, 0.8333], ["O", 0.9951, 0.0547, 0.5356], ["La", 0.8811, 0.5472, 0.5077], ["O", 0.5619, 0.0983, 0.6687], ["La", 0.4637, 0.7849, 0.5795], ["O", 0.739, 0.5187, 0.8047], ["La", 0.0048, 0.6565, 0.3743], ["O", 0.6567, 0.7822, 0.6071], ["Ta", 0.3151, 0.0388, 0.5734], ["Ta", 0.4402, 0.0948, 0.3652], ["O", 0.9843, 0.3117, 0.5285], ["La", 0.8715, 0.7743, 0.8495], ["Ta", 0.0919, 0.7399, 0.597], ["Ta", 0.5337, 0.7447, 0.8205], ["O", 0.439, 0.3666, 0.7244], ["Ta", 0.2964, 0.8656, 0.8256], ["O", 0.4172, 0.5904, 0.5318], ["O", 0.8493, 0.8018, 0.5138], ["O", 0.6213, 0.7184, 0.4258], ["O", 0.3614, 0.6054, 0.8361], ["O", 0.1734, 0.137, 0.4601], ["Ta", 0.9808, 0.3209, 0.4579], ["O", 0.6423, 0.714, 0.8621], ["O", 0.6702, 0.3654, 0.7214], ["Ta", 0.8086, 0.9094, 0.5676], ["O", 0.1742, 0.6755, 0.3156], ["O", 0.9152, 0.6094, 0.5932], ["O", 0.5067, 0.0943, 0.5542], ["Ta", 0.1904, 0.0645, 0.7997], ["O", 0.1313, 0.7089, 0.5274], ["O", 0.314, 0.8779, 0.5975], ["O", 0.9005, 0.7567, 0.7621], ["O", 0.4077, 0.8412, 0.4878], ["O", 0.4622, 0.4565, 0.6188], ["O", 0.0058, 0.0231, 0.8155], ["O", 0.4474, 0.7666, 0.372], ["Ta", 0.2695, 0.2904, 0.4067], ["O", 0.8585, 0.3417, 0.6663], ["O", 0.6213, 0.1847, 0.8678], ["O", 0.9324, 0.9543, 0.4342], ["O", 0.697, 0.6007, 0.6901], ["O", 0.1606, 0.4898, 0.725], ["O", 0.6241, 0.3387, 0.6258], ["O", 0.5431, 0.2416, 0.3149], ["O", 0.2849, 0.0718, 0.6401], ["O", 0.3677, 0.0518, 0.7982], ["Ta", 0.4025, 0.4202, 0.5404], ["O", 0.1904, 0.6659, 0.4275], ["Ta", 0.0473, 0.4828, 0.6763], ["O", 0.9602, 0.5587, 0.7204], ["O", 0.4574, 0.7476, 0.2721], ["O", 0.1777, 0.0299, 0.7313], ["Ta", 0.7101, 0.2122, 0.7037], ["O", 0.8256, 0.9604, 0.3254], ["Ta", 0.2452, 0.8246, 0.464], ["O", 0.3074, 0.2461, 0.8169], ["Ta", 0.5912, 0.294, 0.5576], ["O", 0.7316, 0.3044, 0.5184], ["O", 0.7237, 0.0142, 0.8924], ["O", 0.6384, 0.1564, 0.774], ["La", 0.6196, 0.7285, 0.3282], ["O", 0.3937, 0.2325, 0.554], ["O", 0.6722, 0.9121, 0.5262], ["La", 0.3453, 0.9102, 0.6903], ["O", 0.4827, 0.8221, 0.6678], ["O", 0.4052, 0.9712, 0.3082], ["Ta", 0.9683, 0.9782, 0.361], ["O", 0.1009, 0.2396, 0.7515], ["Ta", 0.0744, 0.976, 0.4917], ["O", 0.218, 0.3192, 0.5542], ["O", 0.9327, 0.9781, 0.7139], ["O", 0.9435, 0.4549, 0.4396], ["O", 0.1043, 0.1448, 0.6327], ["O", 0.8728, 0.1871, 0.8158], ["O", 0.7804, 0.5853, 0.4414], ["Ta", 0.7905, 0.75, 0.4417], ["O", 0.1571, 0.6381, 0.6357], ["La", 0.3709, 0.6075, 0.4404], ["O", 0.6007, 0.4537, 0.5324], ["O", 0.1079, 0.1607, 0.3636], ["O", 0.7032, 0.9309, 0.7908], ["O", 0.9331, 0.6655, 0.8983], ["La", 0.5431, 0.2929, 0.8005], ["O", 0.2521, 0.7767, 0.7672], ["Ta", 0.8172, 0.5821, 0.7413], ["La", 0.6806, 0.8306, 0.6934], ["O", 0.366, 0.4552, 0.3744], ["O", 0.0733, 0.3651, 0.6299], ["Ta", 0.6891, 0.072, 0.8298], ["O", 0.3641, 0.2005, 0.3862], ["H", 0.0746, 0.5767, 0.2663], ["H", 0.8498, 0.4541, 0.2325], ["H", 0.0532, 0.5982, 0.21], ["H", 0.1556, 0.9605, 0.3092], ["H", 0.6237, 0.1879, 0.9044], ["H", 0.2582, 0.669, 0.8789], ["H", 0.6887, 0.9904, 0.9266], ["H", 0.02, 0.6706, 0.8982]]}, "structure_after_r2scan": {"lattice_angstrom": [[11.424, 0.0, 0.0], [-5.712, 9.894, 0.0], [0.0, 0.0, 26.362]], "sites_fractional": [["W", 0.2484, 0.6985, 0.0578], ["Se", 0.9132, 0.3651, 0.9935], ["Se", 0.913, 0.3642, 0.1202], ["W", 0.4126, 0.0302, 0.0578], ["Se", 0.0819, 0.6981, 0.9946], ["Se", 0.0805, 0.699, 0.1201], ["W", 0.2474, 0.1986, 0.0573], ["Se", 0.9138, 0.8651, 0.9933], ["Se", 0.9134, 0.8643, 0.1205], ["W", 0.4134, 0.5313, 0.0574], ["Se", 0.0808, 0.1984, 0.9938], ["Se", 0.0809, 0.1991, 0.1207], ["W", 0.5798, 0.8645, 0.0582], ["Se", 0.2471, 0.5321, 0.9938], ["Se", 0.2467, 0.5306, 0.1208], ["W", 0.5805, 0.3662, 0.0575], ["Se", 0.2473, 0.0316, 0.9938], ["Se", 0.2462, 0.0315, 0.1207], ["W", 0.747, 0.6983, 0.0568], ["Se", 0.4138, 0.3654, 0.9938], ["Se", 0.4138, 0.3651, 0.1209], ["W", 0.915, 0.0316, 0.0576], ["Se", 0.5795, 0.6986, 0.994], ["Se", 0.5805, 0.6974, 0.1209], ["W", 0.7473, 0.1988, 0.0576], ["Se", 0.4142, 0.8647, 0.9944], ["Se", 0.4135, 0.8647, 0.1217], ["W", 0.9128, 0.5312, 0.057], ["Se", 0.5795, 0.1978, 0.9951], ["Se", 0.5797, 0.1983, 0.1208], ["W", 0.0802, 0.8654, 0.057], ["Se", 0.7469, 0.5316, 0.9933], ["Se", 0.7471, 0.5328, 0.1206], ["W", 0.0799, 0.3649, 0.057], ["Se", 0.7479, 0.0315, 0.9955], ["Se", 0.7479, 0.032, 0.121], ["La", 0.2952, 0.4605, 0.7812], ["O", 0.0912, 0.9086, 0.5729], ["O", 0.2386, 0.979, 0.5018], ["Ta", 0.5241, 0.4169, 0.6723], ["Ta", 0.9156, 0.1105, 0.7721], ["O", 0.1229, 0.3541, 0.439], ["O", 0.284, 0.9171, 0.4059], ["O", 0.8075, 0.4697, 0.3355], ["O", 0.0232, 0.7943, 0.457], ["O", 0.1446, 0.9357, 0.8433], ["O", 0.9953, 0.5032, 0.2281], ["Ta", 0.0131, 0.2013, 0.5903], ["O", 0.8198, 0.7522, 0.3748], ["O", 0.826, 0.0586, 0.6044], ["O", 0.5202, 0.6748, 0.7657], ["La", 0.6165, 0.053, 0.4883], ["O", 0.2418, 0.773, 0.8808], ["O", 0.3544, 0.3732, 0.4702], ["O", 0.0867, 0.827, 0.6659], ["O", 0.5528, 0.1177, 0.4145], ["O", 0.8678, 0.8552, 0.6353], ["Ta", 0.0277, 0.9611, 0.6748], ["O", 0.6035, 0.5325, 0.297], ["O", 0.8196, 0.1478, 0.4435], ["Ta", 0.6567, 0.4045, 0.297], ["Ta", 0.343, 0.7845, 0.3225], ["O", 0.0449, 0.8918, 0.3338], ["O", 0.8499, 0.2005, 0.727], ["O", 0.7126, 0.3844, 0.2318], ["O", 0.4675, 0.9126, 0.8133], ["O", 0.9661, 0.0321, 0.5402], ["La", 0.851, 0.5402, 0.5152], ["O", 0.5785, 0.0805, 0.6738], ["La", 0.4325, 0.7591, 0.5838], ["O", 0.7335, 0.5342, 0.8002], ["La", 0.9777, 0.6419, 0.38], ["O", 0.6256, 0.7577, 0.6098], ["Ta", 0.2937, 0.0258, 0.5779], ["Ta", 0.42, 0.0875, 0.371], ["O", 0.9585, 0.2888, 0.5362], ["La", 0.8807, 0.7693, 0.8426], ["Ta", 0.0732, 0.73, 0.6026], ["Ta", 0.5417, 0.7667, 0.8277], ["O", 0.4158, 0.372, 0.7293], ["Ta", 0.2815, 0.8872, 0.8218], ["O", 0.3802, 0.567, 0.5334], ["O", 0.8213, 0.7784, 0.5183], ["O", 0.5902, 0.697, 0.4299], ["O", 0.371, 0.6337, 0.8476], ["O", 0.144, 0.1207, 0.4636], ["Ta", 0.9546, 0.3091, 0.466], ["O", 0.6613, 0.7308, 0.86], ["O", 0.648, 0.3676, 0.7202], ["Ta", 0.7809, 0.8857, 0.5727], ["O", 0.1573, 0.6725, 0.3236], ["O", 0.8934, 0.609, 0.6002], ["O", 0.485, 0.0796, 0.5579], ["Ta", 0.1739, 0.0927, 0.8015], ["O", 0.1054, 0.6962, 0.5324], ["O", 0.2924, 0.8629, 0.6009], ["O", 0.8955, 0.7629, 0.7479], ["O", 0.3831, 0.8252, 0.4928], ["O", 0.4307, 0.4393, 0.6195], ["O", 0.9789, 0.0132, 0.8201], ["O", 0.4294, 0.7603, 0.3774], ["Ta", 0.2377, 0.2743, 0.4095], ["O", 0.8381, 0.347, 0.6527], ["O", 0.5974, 0.183, 0.8689], ["O", 0.9034, 0.9366, 0.439], ["O", 0.6667, 0.5921, 0.6887], ["O", 0.1411, 0.4733, 0.7304], ["O", 0.5861, 0.3126, 0.6312], ["O", 0.5274, 0.2373, 0.3227], ["O", 0.2956, 0.075, 0.6437], ["O", 0.3527, 0.0716, 0.7922], ["Ta", 0.3742, 0.3998, 0.5421], ["O", 0.1657, 0.6518, 0.4324], ["Ta", 0.0282, 0.4622, 0.6791], ["O", 0.9308, 0.5289, 0.7227], ["O", 0.4351, 0.7383, 0.2778], ["O", 0.1488, 0.0315, 0.7349], ["Ta", 0.7101, 0.2348, 0.7007], ["O", 0.7931, 0.943, 0.3307], ["Ta", 0.2223, 0.8113, 0.4686], ["O", 0.3098, 0.2666, 0.8261], ["Ta", 0.5663, 0.2791, 0.5617], ["O", 0.7114, 0.2941, 0.5242], ["O", 0.627, 0.9451, 0.8836], ["O", 0.6369, 0.1784, 0.7738], ["La", 0.5933, 0.712, 0.3314], ["O", 0.3709, 0.2149, 0.5521], ["O", 0.6498, 0.895, 0.5304], ["La", 0.341, 0.914, 0.6931], ["O", 0.4509, 0.7986, 0.6709], ["O", 0.3921, 0.9682, 0.3134], ["Ta", 0.938, 0.9643, 0.366], ["O", 0.1028, 0.2262, 0.7715], ["Ta", 0.0504, 0.9601, 0.4957], ["O", 0.1917, 0.2946, 0.5579], ["O", 0.9003, 0.9907, 0.7178], ["O", 0.9208, 0.4465, 0.4488], ["O", 0.0822, 0.1132, 0.6357], ["O", 0.8466, 0.1731, 0.8304], ["O", 0.7564, 0.5705, 0.4443], ["Ta", 0.7612, 0.7328, 0.4456], ["O", 0.1315, 0.6166, 0.6388], ["La", 0.3414, 0.5901, 0.4438], ["O", 0.577, 0.4406, 0.5371], ["O", 0.075, 0.1479, 0.368], ["O", 0.6987, 0.9516, 0.784], ["O", 0.9511, 0.6655, 0.8919], ["La", 0.53, 0.3043, 0.8029], ["O", 0.2121, 0.7857, 0.7667], ["Ta", 0.8016, 0.581, 0.7354], ["La", 0.6548, 0.8172, 0.6966], ["O", 0.3313, 0.4381, 0.3763], ["O", 0.0545, 0.3369, 0.638], ["Ta", 0.6587, 0.0776, 0.8261], ["O", 0.3305, 0.183, 0.3884], ["H", 0.0406, 0.5375, 0.2602], ["H", 0.8076, 0.4125, 0.2244], ["H", 0.0308, 0.58, 0.2058], ["H", 0.1319, 0.9468, 0.3182], ["H", 0.591, 0.18, 0.9056], ["H", 0.2792, 0.7121, 0.8787], ["H", 0.6865, 0.9558, 0.9115], ["H", 0.044, 0.6855, 0.8951]]}, "definitions": "The barrier for holes is the channel's valence edge less the insulator's, and that for electrons is the insulator's conduction edge less the channel's. By our own rule, the glass's valence edge passes over one filled level for every 20 anions, which in oxides usually puts it 0.2 to 0.7 eV under the highest, and with nitrogen can put it further. Its conduction edge passes over up to as many empty levels that are spread over fewer than ten atoms.", "run_times": ["r²SCAN and HSE06 on the channel in our DFT code, 2 runs (3 to 12 atoms): 24 to 45 s each on 16 vCPUs (AMD EPYC, Intel Xeon).", "melt, quench and vibrations of the glass with PET-MAD, 6 runs (96 atoms): 793 to 2,011 s each on 4 vCPUs (AMD EPYC, Intel Xeon).", "r²SCAN relaxation of the glass in our DFT code, 6 runs (96 atoms): 142 to 574 s each on 16 vCPUs (AMD EPYC, Intel Xeon).", "levels of the glass in our DFT code, once with HSE06 and twice with dielectric-dependent PBE0, 6 runs (96 atoms): 222 to 411 s each on 16 vCPUs (AMD EPYC, Intel Xeon).", "melt and quench of the film with PET-MAD, 16 runs (127 atoms): 1,519 to 6,025 s each on 4 vCPUs (AMD EPYC).", "relaxation of the sheet on the film with PET-MAD and D3, 16 runs (163 atoms): 320 to 909 s each on 4 vCPUs (AMD EPYC).", "r²SCAN+rVV10 relaxation of the stack in our DFT code, 16 runs (163 atoms): 74 to 170 s each on 16 vCPUs (AMD EPYC, Intel Xeon)."]}